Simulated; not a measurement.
{"formula": "YAg2Si2", "space_group": "I4/mmm", "property": "plasma frequency and Fermi velocity", "method": {"name": "r²SCAN", "program": "The DFT code and BoltzTraP2 26.3.1", "known_error": "In our tests on 28 metals, its plasma frequencies missed the measured ones by 13% in the median and were mostly too high, most of all in the magnets Fe and FeSn, at 1.7 and 2.6 times the measured."}, "notes": ["BoltzTraP2 interpolated the bands from 210 irreducible k-points. The sums over the Fermi surface are at 300 K, without spin–orbit coupling. The plasma frequency is Drude's, unscreened. All electrons are taken to have one mean free path λ, which isn't calculated. Correlations that make electrons heavier are left out."], "structure": {"cell": {"a": 4.131, "c": 10.765}, "sites": [["Y", "2a", 0, 0, 0], ["Ag", "4d", 0, 0.5, 0.25], ["Si", "4e", 0, 0, 0.394]], "relaxed_in": "r²SCAN", "starting_structure": "a calculated one from the Materials Cloud three-dimensional crystals database, as copied in the data set Massive Atomic Diversity"}, "values": {"plasma_frequency_eV": 4.46, "rms_fermi_velocity_1e5_m_per_s": 8.61, "resistivity_times_mean_free_path_1e-16_ohm_m2": 21.7, "lowest_plasma_frequency_eV": 4.23, "highest_plasma_frequency_eV": 4.57, "resistivity_times_mean_free_path_along_best_axis_1e-16_ohm_m2": 21.1, "resistivity_times_mean_free_path_along_worst_axis_1e-16_ohm_m2": 22.1}, "ground_state": {"method": "r²SCAN", "program": "dft", "energy_above_hull_meV_per_atom": 0, "magnetic_order": "none"}, "notes_on_the_results": {"notes": ["The plasma frequency is 4.57 eV in the ab plane and 4.23 along c, with a root mean square of 4.46.", "The resistivity times λ is 22.1 × 10⁻¹⁶ Ω m² in the ab plane and 21.1 along c, with a harmonic mean of 21.7."]}, "run_times": {"this_property": ["r²SCAN single point with band energies, 3 runs (5 atoms, 512 k-points): from 6 s (bands at 89 k-points) to 7 s (bands at 320 k-points) on 4 vCPUs, summing to 19 s.", "BoltzTraP2, band interpolation and Boltzmann transport, 2 runs (5 atoms, 3 bands): 4 s (89 irreducible k-points) and 4 s (210 irreducible k-points) on 4 vCPUs (AMD EPYC).", "Together these used 1.8 vCPU-minutes."]}}